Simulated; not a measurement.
{"fragment": "PH2", "formula": "PH2", "face": "tetragonal MoSi₂(110)", "about": "Part of a network of reactions for the thermal atomic layer deposition of MoSi2 on itself. The slab was cut from the crystal at rev-vdW-DF2's lattice (a = 3.215, c = 7.867 Å), and is 6.8 Å thick, with its lowest 50% of atoms held and Mo and Si outermost. In rev-vdW-DF2 its surface energy is 8% above that of the lowest face that was tried, (112), at chemical potentials midway between those of the film's equilibria with its two neighbouring solids. In rev-vdW-DF2's tests of this slab with Cl, CO and an adatom, a finer k-mesh than the energies' moved an energy of adsorption by up to 0.005 eV (0.2%), a wider cell (where the site was the same) by 0.007 eV (0.3%), and more held layers by 0.04 eV (2.1%), where the percentages are of those energies' mean size. The film is taken to be this form of the crystal, though it may grow in another, or be amorphous.", "method": "Plane-wave PAW DFT. rev-vdW-DF2 made the structures and vibrations, from starts that learned potentials proposed, and r²SCAN+rVV10, optB88-vdW and RPBE are single points on those structures. optB88-vdW is close kin to rev-vdW-DF2, so their agreement shows little, and RPBE has no dispersion, so it binds large fragments too weakly. A star marks what is adsorbed. Each fragment is alone in its cell on a clean face, where a film that grows is crowded and rough. Energies are electronic, with no zero-point energy unless they say so. The slab is Mo28Si56, with its lowest 42 atoms held, in a cell of 1.25 nm² by 22.5 Å, with a dipole correction. Its k-mesh is 2×2 shifted for structures and 3×3 for energies, which are extrapolated from a Gaussian smearing of 0.2 eV. Each energy had a search for lower electronic states. rev-vdW-DF2's also tested for a magnet, and the other methods have spin only where it found one. Free molecules and solids were relaxed in rev-vdW-DF2 too, in cells and meshes of their own, and each method has one cutoff for them and the slab. Atoms count as bonded within 1.22 times the sum of their covalent radii plus 0.1 Å, and hollows of different stacking aren't told apart. Wavenumbers are with the slab held still, so by the reduced mass the stretch of a bond to one of its atoms is too low, by up to about half where that atom is much the lighter.", "search": "The learned potential PET-MAD relaxed 32 starts, which were made by docking it at random sites. It then tried 16 changes to the lowest. Another learned potential relaxed 96 more starts. DFT relaxed 3 of the proposed structures.", "known_errors": ["Against 9 binding energies of H, O and small molecules on Ru, Rh and Ir, derived from measurements, the mean absolute error was 0.33 eV (29% of the mean size) in rev-vdW-DF2, 0.49 (43%) in r²SCAN+rVV10, 0.33 (29%) in optB88-vdW and 0.29 (25%) in RPBE. In rev-vdW-DF2, all of them were too strong. RPBE's error is mostly that of NH₃ and two alkanes, which it binds too weakly or not at all. In rev-vdW-DF2, 7 differences between them of over 0.2 eV (0.61 on average) were 25% off, and 100% had the right sign. So rev-vdW-DF2 missed our pass mark (0.2 eV and 25%, with differences under 50% off and 85% right in sign). Trends between faces are barely tested. No measured case had a halogen, a precursor or a large ligand, or was on Mo or a compound.", "A random 75 early fragments were searched again, about three times as hard and from another seed. In rev-vdW-DF2 that found a state over 0.1 eV lower (3% of a mean formation energy) in 6 of them, by at most 0.8 eV. The larger ones among them had had about 50 to 65 starts on PET-MAD, where later ones have 112."], "formation_energy_eV": {"reaction": "PH3(g) → PH2* + 0.5 H2(g)", "rev-vdW-DF2": -1.2, "r²SCAN+rVV10": -1.26, "optB88-vdW": -1.14, "RPBE": -0.68, "range": "0.58 eV, 54% of their mean size (0.12 eV without RPBE)", "signs": "agree"}, "in_rev-vdW-DF2": {"bonded": "P to 1 Mo and 1 Si", "bonds_to_the_slab_Å": {"P1–Si(s)": [2.27], "P1–Mo(s)": [2.46]}, "own_bonds_Å": {"P1–H2": 1.43, "P1–H3": 1.43}, "bader_charge_e": -0.53, "bader_charges_e": {"P1": 0.37, "H2": -0.44, "H3": -0.45}, "work_function_eV": {"clean": 4.45, "with_it": 4.29}, "d_band_centre_of_the_bonded_atoms_when_clean_eV": -0.11, "largest_move_of_a_slab_atom_Å": 0.26, "wavenumbers_cm-1": "134 212 298 497 507 554 1038 2252 2290", "poses_and_their_eV_above_it_on_the_structures_mesh": [["P to 1 Mo and 1 Si", 0.0], ["P to 1 Mo and 1 Si", 0.09], ["P to 1 Mo", 0.34]], "structure_Å": "P1 0.00 0.00 1.94; H2 1.17 0.13 2.75; H3 -0.92 -0.55 2.88; Si(s) 0.46 -1.32 0.15; Mo(s) -0.41 1.41 -0.04"}, "run_times": ["a search for a fragment's poses with the learned potential PET-MAD (87 atoms): 121 s on 16 vCPUs (AMD EPYC).", "relaxations with a learned potential, and not DFT (87 atoms): 9 s on one shared H100.", "rev-vdW-DF2 relaxation of a slab, 4 runs (84 to 87 atoms): 23 to 303 s each on 16 vCPUs (AMD EPYC, Intel Xeon).", "rev-vdW-DF2 single point on a slab, with a search for lower electronic states, 3 runs (84 to 87 atoms): 35 to 324 s each on 16 vCPUs (AMD EPYC, Intel Xeon).", "r²SCAN+rVV10 single point on a slab, with a search for lower electronic states, 2 runs (84 to 87 atoms): 92 to 251 s each on 16 vCPUs (AMD EPYC, Intel Xeon).", "optB88-vdW single point on a slab, with a search for lower electronic states, 2 runs (84 to 87 atoms): 63 to 73 s each on 16 vCPUs (Intel Xeon).", "RPBE single point on a slab, with a search for lower electronic states, 2 runs (84 to 87 atoms): 23 to 101 s each on 16 vCPUs (AMD EPYC, Intel Xeon).", "rev-vdW-DF2 force constants of an adsorbate by finite differences in the DFT code (87 atoms): 204 s on 16 vCPUs (AMD EPYC)."]}